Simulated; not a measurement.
{"formula": "NdSb", "space_group": "P4/mmm", "property": "Bader charges", "method": {"name": "r²SCAN+rVV10, with Bader's analysis of the density", "program": "our DFT code", "known_error": "In our tests on ten compounds of lanthanides with 4f in the core, our DFT code's charge on the lanthanide was 0.03 to 0.08 e higher than VASP's, and no other element's differed by more."}, "notes": ["A Bader charge is not an oxidation state: in a salt it's usually smaller, and in an alloy it also counts how the atoms share the space.", "Our own script averages the atoms' charges, and gives any maximum of the density on a bond between two like atoms of a non-metal or metalloid to those atoms.", "Electrons between the atoms, as in an electride, count as an atom's unless the density has a maximum there.", "The values leave out spin–orbit coupling.", "The remaining notes are on the crystal's structure and ground state.", "Nd is calculated as trivalent, with its 4f electrons held in the core, so their moment and levels are left out. Its PAW file is pslibrary's, regenerated with an added f projector that was set by agreement with VASP.", "The ground state's values with spin–orbit coupling are our DFT code's without it, plus the changes that VASP finds in r²SCAN, since our DFT code can't add it with our PAW files that hold 4f electrons in the core."], "values": {"mean_charges_e": {"Nd": 1.29, "Sb": -1.29}, "mean_basin_volumes_Å3": {"Nd": 22.2, "Sb": 34.9}}, "structure": {"cell": {"a": 4.11, "c": 3.38}, "sites": [["Nd", "1a", 0, 0, 0], ["Sb", "1d", 0.5, 0.5, 0.5]], "relaxed_in": "r²SCAN+rVV10", "starting_structure": "a calculated one from the Materials Project"}, "ground_state": {"method": "r²SCAN+rVV10", "program": "our DFT code", "energy_above_hull_meV_per_atom": 327, "magnetic_order_without_4f_moments": "none"}, "notes_on_the_results": {"notes": ["The remaining notes are on the crystal's structure and ground state.", "The crystal lies 327 meV per atom above another structure of this formula, a measured one (COD 1537614) in space group Fm-3m."]}, "run_times": {"this_property": ["Our DFT code, r²SCAN+rVV10 single point with Bader charges (2 atoms, 3,718 k-points): 11 s on 4 vCPUs (AMD EPYC)."]}}